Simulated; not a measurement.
{"formula": "MgRhSb", "space_group": "Pnma", "property": "orbital make-up of the electronic states", "method": {"name": "r²SCAN, with Löwdin's projections of the states", "program": "our DFT code", "known_error": "In our tests on 61 crystals, our DFT code and VASP agreed within 0.05 eV on a centre and 1 point on a share nine times in ten, but another choice of orbitals often changes a share by 10 to 60% of itself, and typically moves a centre by 0.1 eV, or by 0.3 for an early metal's d and 0.7 for a metal's p."}, "notes": ["Our DFT code projects the states on free atoms' orbitals, made orthogonal by Löwdin's method, and our own script averages over energy, so counts and shares are approximate.", "A shell's centre is the mean energy of the middle 80% of its filled states, over all its element's atoms, and its marks are the means around their 10% and 90% points. Its count includes its share of the bonds, so a formally empty shell has one too.", "Energies are from the Fermi level, and states are counted down to −12 eV, or −17 for Sb 5s and Sb 5p. A shell may have gaps between its marks, so its centre is a mean and needn't be a level. Weight in a distant band can pull a mark far out, and the centre too.", "Densities of states are of both spins, and are converged to about 5%, except beside narrow peaks and in dips. Those at the Fermi level are averaged over about 0.1 eV, so beside a steep edge they take in its tail.", "The rest of the states lies in shells that aren't named, such as most elements' outer s, or in no orbital, as between the atoms. Most metals' empty p shells aren't projected on, so their neighbours' counts and shares take in part of that weight.", "These states are calculated without spin–orbit coupling, which would split Sb 5p."], "caution": "The crystal's structure or ground state is in some doubt; see the notes after the results.", "structure": {"cell": {"a": 7.042, "b": 4.532, "c": 7.279}, "sites": [["Mg", "4c", 0.0237, 0.25, 0.2064], ["Rh", "4c", 0.3605, 0.25, 0.9507], ["Sb", "4c", 0.2269, 0.25, 0.6107]], "relaxed_in": "r²SCAN", "starting_structure": "a calculated one from the Alexandria database"}, "values": {"filled_shells": {"Rh 4d": {"electrons_per_atom": 8.7, "centre_eV": -2.89, "lower_mark_eV": -5.0, "upper_mark_eV": -1.3}, "Sb 5s": {"electrons_per_atom": 1.6, "centre_eV": -10.52, "lower_mark_eV": -11.4, "upper_mark_eV": -5.9}, "Sb 5p": {"electrons_per_atom": 3.9, "centre_eV": -4.14, "lower_mark_eV": -6.0, "upper_mark_eV": -1.1}}, "states_at_the_fermi_level_per_eV_per_atom": 0.54, "mean_states_per_eV_per_atom_in_ranges_from_the_fermi_level": {"−1.5 to 0 eV": 0.42, "−0.3 to 0 eV": 0.4, "0 to 0.3 eV": 0.55, "0 to 1.5 eV": 0.43}, "shares_at_the_fermi_level_percent": {"Rh 4d": 50, "Sb 5p": 33, "Sb 5s": 3, "the rest": 14}, "states_at_the_fermi_level_per_eV_per_atom_of_its_element": {"Rh 4d": 0.8, "Sb 5s": 0.055, "Sb 5p": 0.54}}, "ground_state": {"method": "r²SCAN", "program": "our DFT code", "energy_above_hull_meV_per_atom": 88, "magnetic_order": "none"}, "notes_on_the_results": {"notes": ["Within 1.5 eV of the Fermi level the density of states, per eV and atom and averaged over about 0.1 eV, is highest (0.64) at −1.10 eV. Within 1.5 eV of the Fermi level it is lowest (0.12) at the upper end of that range.", "The remaining notes are on the crystal's structure and ground state.", "Another structure of this formula, one from OQMD in space group F-43m, lies 57 meV per atom below the crystal."]}, "run_times": {"this_property": ["Our DFT code, r²SCAN single point with density of states (12 atoms, 200 k-points, 1,350-point k-mesh for the density of states): 37 s on 16 vCPUs (Intel Xeon)."]}}